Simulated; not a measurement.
{"formula": "InSb", "space_group": "F-43m", "property": "the cohesive energy, and the share of it that comes from correlation", "method": {"name": "AFQMC on cohesion, starting from the crystal as relaxed in r²SCAN+rVV10", "program": "Our DFT code; VASP 6.6.1", "as_run": ["Our DFT code calculated the energy by auxiliary-field quantum Monte Carlo (AFQMC) for the structure that r²SCAN+rVV10 relaxed, in a supercell of 8 atoms at one k-point, with a basis made from PBEsol's orbitals. VASP carried it to the infinite crystal by the random-phase approximation (RPA) on Hartree–Fock orbitals."], "by_quantity": ["cohesive energy: AFQMC"], "in_general": "Auxiliary-field quantum Monte Carlo (AFQMC), without a constraint, in a supercell of up to 168 electrons, carried to the infinite crystal by Hartree–Fock and the random-phase approximation (RPA). It leaves out vibrations and spin–orbit coupling. Our DFT code does the random walk, with harder atomic datasets than a ground state's, at their own cutoff. VASP gives Hartree–Fock and the RPA. Our own scripts choose the supercells, extrapolate in the basis and the k-mesh, and add the parts.", "caveats": ["The error is judged from tests against measurements, the walk's noise and the supercell's shape."]}, "notes": ["Our DFT code calculated the energy by auxiliary-field quantum Monte Carlo (AFQMC) for the structure that r²SCAN+rVV10 relaxed, in a supercell of 8 atoms at one k-point, with a basis made from PBEsol's orbitals. VASP carried it to the infinite crystal by the random-phase approximation (RPA) on Hartree–Fock orbitals.", "All of these leave out spin–orbit coupling, which lowers a free atom of In. That would make a measured cohesive energy lower by up to 0.10 eV per atom, which the error doesn't include.", "The error is judged from tests against measurements, the walk's noise and the supercell's shape. Much of it cancels between two forms of one formula, whose corrections have differed by about 0.02 eV per atom in our runs. The walk had 234 orbitals, and was carried to a complete basis by walking with more for each electron in a cell of 2 atoms."], "caution": "Some of these results are doubtful; see the notes after them.", "structure": {"cell": {"a": 6.522}, "sites": [["In", "4a", 0, 0, 0], ["Sb", "4c", 0.25, 0.25, 0.25]], "relaxed_in": "r²SCAN+rVV10", "starting_structure": "a measured one from the Crystallography Open Database"}, "values": {"cohesive_energy_by_AFQMC_in_eV_per_atom": 2.91, "correction_by_AFQMC_to_the_cohesive_energy_in_eV_per_atom": -0.01, "share_of_the_cohesive_energy_that_comes_from_correlation_in_%": 55}, "notes_on_the_results": {"notes": ["Cohesive energy by AFQMC: 2.91 ± 0.12 eV per atom, from free atoms that are calculated in the same way, without zero-point motion.", "r²SCAN+rVV10 itself gives 2.92 eV per atom, so the correction by AFQMC is −0.01 ± 0.12.", "That correction is no more than its error, so it doesn't settle whether the two methods disagree.", "On the same structure, Hartree–Fock gives 1.32 eV per atom, and with the RPA's correlation on its orbitals it gives 2.50. The walk adds 0.41 to that, since the RPA overstates the free atoms' correlation more than the crystal's. So correlation gives 55 ± 2% of the cohesive energy."], "on_the_method": {"uncertainty_of_the_calculation": {"cohesive energy": "0.12 eV per atom"}}}, "run_times": {"this_calculation": ["Our DFT code, PBEsol ground state (2 atoms, 4×4×4 k-mesh): 2 s on 4 vCPUs (Intel Xeon).", "Our DFT code, free-projection AFQMC energy with its PBEsol orbitals (8 atoms, 1 k-point, 72 correlated electrons, 234 orbitals, statistical error of 0.7 meV per atom): 26 min on 32 vCPUs (Intel Xeon).", "Our DFT code, free-projection AFQMC energy with its PBEsol orbitals, 3 runs (2 atoms, 1 k-point, 18 correlated electrons): from 58 s (108 orbitals, statistical error of 1.1 meV per atom) to 5.6 min (207 orbitals, statistical error of 1.7 meV per atom) on 16 vCPUs (Intel Xeon), summing to 7.6 min."]}}